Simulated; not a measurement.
{"material": "amorphous Zr₂Al₂O₇", "defect": "Zr in place of Al", "method": "These results are calculated by density functional theory, in the hybrid HSE06 unless a key names another functional. The film is modelled by 6 periodic cells, with no surface, which were chosen from 8 for a low energy and a wide gap. First the learned potential PET-MAD-S 1.6 quenched them from the melt at about 60 K/ps, with springs to keep hot anions from pairing. r²SCAN then aged each by keeping whichever of over 100 local disturbances lowered it, and r²SCAN+rVV10 relaxed it to zero stress. Plain r²SCAN then relaxed its atoms once more. Each site is a random Al atom of a cell. The film only relaxes about the defect, and isn't melted or annealed with it, so an impurity that was there during growth may be bonded otherwise. Our plane-wave PAW DFT code relaxed each charge at fixed volume and spin, first in r²SCAN (500 eV) from distorted starts and from the neighbouring charges' structures, and then in HSE06 (450 eV) from the best of those, at Γ. Spin–orbit coupling and zero-point motion are left out. Charged cells have Kumagai and Oba's correction, and vertical levels that of Gake et al., both in our own code, with the film's dielectric constants from perturbation theory in r²SCAN, at Γ in one to three of its cells.", "known_error": "In our tests, mostly on vacancies, H and main-group guests in oxides and nitrides, a site's thermodynamic level in HSE06 moved by 0.05 eV in VASP at the same structures (root mean square), by 0.2 in a cell four times as large, and by 0.2 with 60% more starts, which moved a mean of six sites by 0.1. Most hardly moved, and a few by 1 eV or more. Those starts moved HSE06's vertical levels by 0.4 eV, and formation energies in both HSE06 and r²SCAN by 0.2, apart from two sites in Si₃N₄. Where we compared them, HSE06's gaps of such cells lay from about 1.5 eV under measured ones (SiO₂ and AlN) to about 1 over (Nb₂O₅), so whether a level near an edge is in a real film's gap isn't settled.", "check_against_measurements": "In HSE06, eleven vertical levels in amorphous oxides were 0.9 eV from measured absorption, photoemission and detrapping energies (root mean square), which misses our bar of 0.6, though an absorption also has the attraction that these leave out. The error in a change was 1.2 eV, against 2.1 for predicting none. HSE06's thermodynamic levels in two silicate glasses failed against redox potentials in melts: under 80% of pairs were in order, and changes were worse than predicting none. A melt compensates each charge and these cells don't, and the errors follow the defect's charge, by about 1 eV for each unit.", "definitions": "A level is the Fermi level at which two relaxed charges are equal in energy, whatever barrier lies between them. A vertical level keeps the atoms of its first charge, and has no attraction between electron and hole. Each method's edges are its own highest filled and lowest empty levels of the same cell with nothing added. They can be tail states, and they and the film's own traps can lie on the miscoordinated atoms that a fast quench leaves. U is the level at which a charge gains an electron less that at which it loses one. It is given only at sites where every carrier is on or beside the defect, and the spin on the Zr changes in both steps with no bond between anions made or broken, so its mean needn't be the difference of the mean levels. A carrier counts as spread if under about half of it lies in a sphere of 15 atoms' volume. So small a cell can't hold a shallow, hydrogen-like state. A state with no unpaired electron is spin-restricted. Each method has its own state of each charge, which is the lowest that it found, except that one with a spread carrier has to be 0.7 eV lower to count, and one with a carrier trapped elsewhere 0.5 eV. Charges that weren't tried can be lower, as the film itself can trap further carriers. A bond is any contact within 0.45 Å of the covalent radii's sum that no third atom bridges at over 80°. Formation energies have the Fermi level at the method's own valence edge, and exchange atoms with ω-Zr and fcc Al. They leave out what the glass itself gained, where undoing the defect shows a gain. If the Zr held all the change, its formal valence would be the charge plus 3. An atom's spin or share is that in its Voronoi cell.", "charges_tried": ["+1", "0", "−1"], "site": "1 of 6", "place_angstrom": [1.66, 5.19, 5.63], "bonds_of_the_Al_that_was_there_in_r2scan": "O at 1.78, O at 1.83, O at 1.90, O at 1.92, O at 1.93 Å", "the_host_cells_atoms_by_number_of_bonds_in_r2scan": {"Al": {"4": 6, "5": 12, "6": 2}, "O": {"3": 49, "4": 20, "5": 1}, "Zr": {"5": 1, "6": 5, "7": 11, "8": 3}}, "structure_before_relaxing_made_from_the_r2scan_host": {"lattice_angstrom": [[10.687, 0.014, -0.02], [0.013, 10.925, -0.003], [-0.019, -0.003, 10.468]], "positions_angstrom": {"Al1": [6.76, 8.61, 7.38], "Al2": [6.93, 5.65, 7.02], "Al3": [1.57, 10.05, 5.78], "Al4": [-0.47, 3.11, 3.59], "Al5": [4.49, 10.68, 9.73], "Al6": [6.2, 10.56, 2.06], "Al7": [4.22, 9.47, 6.69], "Al8": [9.28, 9.75, 7.52], "Al9": [7.29, 9.53, 4.71], "Al10": [7.59, 9.87, 10.31], "Al11": [4.49, 6.7, 8.56], "Al12": [7.41, 6.09, 4.16], "Al13": [9.52, 4.32, 1.08], "Al14": [3.92, 2.64, 0.07], "Al15": [1.07, 5.98, 2.55], "Al16": [9.47, 0.79, 5.26], "Al17": [6.32, 3.26, 4.87], "Al18": [4.49, 6.58, 5.16], "Al19": [0.92, 8.93, 2.6], "O20": [3.4, 10.61, 5.44], "O21": [5.0, 8.1, 7.64], "O22": [8.96, 2.8, 2.08], "O23": [4.42, 8.3, 1.84], "O24": [9.03, 2.48, 4.87], "O25": [7.28, 6.44, 2.33], "O26": [1.85, 5.67, 0.85], "O27": [8.64, 0.37, 6.73], "O28": [8.76, 5.89, 5.44], "O29": [1.59, 9.46, 4.12], "O30": [7.3, 7.07, 8.02], "O31": [1.84, 4.18, 7.26], "O32": [-0.1, 4.56, 2.58], "O33": [3.35, 9.39, 9.82], "O34": [4.6, 3.74, 5.22], "O35": [5.9, 10.43, 0.28], "O36": [7.5, 9.87, 8.48], "O37": [0.56, 0.66, 5.73], "O38": [7.86, 1.96, 8.69], "O39": [0.34, 3.85, 5.24], "O40": [8.67, 10.65, 4.12], "O41": [4.57, 6.05, 3.49], "O42": [3.37, 0.95, -0.08], "O43": [6.15, 1.55, 5.48], "O44": [7.76, 4.23, 10.83], "O45": [3.23, 2.04, 6.56], "O46": [9.56, 6.17, 0.76], "O47": [4.72, 6.81, 10.28], "O48": [3.39, 5.73, 6.22], "O49": [5.83, 9.82, 3.61], "O50": [10.38, 10.58, 8.75], "O51": [10.85, 1.46, 3.15], "O52": [6.22, 6.38, 5.51], "O53": [2.86, 2.98, 1.46], "O54": [1.32, 1.43, 8.67], "O55": [3.83, 11.28, 2.9], "O56": [-0.14, 3.57, 10.28], "O57": [8.04, 7.96, 3.96], "O58": [2.02, 7.59, 2.29], "O59": [8.65, 0.41, 0.11], "O60": [5.28, 2.63, 3.27], "O61": [5.44, 5.22, 8.05], "O62": [10.5, 7.3, 3.24], "O63": [6.11, 9.84, 6.15], "O64": [4.06, 8.25, 5.14], "O65": [10.73, 9.19, 6.3], "O66": [0.7, 6.62, 6.08], "O67": [2.1, 5.26, 3.86], "O68": [5.67, 2.58, 10.62], "O69": [5.45, 2.52, 7.94], "O70": [8.13, 8.13, -0.07], "O71": [1.08, 8.46, 9.91], "O72": [8.28, 4.87, 8.16], "O73": [7.13, 3.94, 6.31], "O74": [0.46, 0.96, 0.63], "O75": [10.11, 9.51, 1.95], "O76": [4.85, 10.79, 8.02], "O77": [7.09, 1.13, 2.26], "O78": [2.7, 6.63, 8.82], "O79": [5.02, 4.55, 1.55], "O80": [10.09, 2.78, 7.62], "O81": [0.17, 5.92, 8.7], "O82": [8.25, 8.75, 6.21], "O83": [7.69, 9.65, 1.75], "O84": [3.33, 3.76, 9.31], "O85": [1.99, 10.05, 1.59], "O86": [2.6, 2.41, 3.89], "O87": [2.4, 9.23, 7.21], "O88": [7.17, 4.32, 3.7], "O89": [9.74, 8.08, 8.17], "Zr90": [3.94, 3.85, 7.23], "Zr91": [2.01, 1.23, 2.18], "Zr92": [6.78, 3.53, 9.09], "Zr93": [1.47, 4.69, 9.6], "Zr94": [6.59, 0.8, 7.35], "Zr95": [9.14, 0.49, 2.08], "Zr96": [9.2, 3.98, 6.33], "Zr97": [3.71, 4.08, 3.12], "Zr98": [3.67, 9.29, 3.45], "Zr99": [9.92, 1.6, 9.38], "Zr100": [9.8, 7.68, 5.22], "Zr101": [2.82, 7.72, 0.36], "Zr102": [8.96, 6.59, 9.25], "Zr103": [1.26, 2.2, 6.86], "Zr104": [5.43, 6.49, 1.69], "Zr105": [4.16, 1.43, 4.74], "Zr106": [1.51, 10.52, 9.91], "Zr107": [8.81, 7.86, 1.89], "Zr108": [6.8, 3.1, 1.9], "Zr109": [1.06, 7.73, 7.9], "Zr110": [1.66, 5.19, 5.63]}}, "gap_in_hse06_ev": 5.54, "gap_in_r2scan_ev": 4.32, "levels": [{"charges": "+1/0", "above_valence_edge_in_hse06_ev": 4.52, "below_conduction_edge_in_hse06_ev": 1.02, "above_valence_edge_in_r2scan_ev": 3.61, "notes_on_hse06": ["Here a carrier lies mainly on the film's atoms beyond the defect's first neighbours at charge 0, in a trap that the film has anyway or that the defect made."]}, {"charges": "0/−1", "above_valence_edge_in_hse06_ev": 4.53, "below_conduction_edge_in_hse06_ev": 1.01, "above_valence_edge_in_r2scan_ev": 3.72, "notes_on_hse06": ["Here a carrier lies mainly on the film's atoms beyond the defect's first neighbours at charge 0, in a trap that the film has anyway or that the defect made."]}], "states_in_hse06": [{"charge": "+1", "unpaired_electrons": 0, "lowest_of_the_charges_tried_at_fermi_levels": "below 4.52 eV", "formation_energy_in_r2scan_ev": -2.79, "correction_included_in_hse06_ev": 0.3, "bonds_of_the_added_Zr": "O at 1.91, O at 1.98, O at 2.06, O at 2.09, O at 2.10 Å", "unpaired_electrons_tried_in_either_method": [0], "starts": {"HSE06": 2, "r²SCAN": 9}, "largest_force_ev_per_angstrom": 0.043, "relaxed_positions_of_atoms_that_moved_over_0.15_angstrom": {"Al6": [6.12, 10.67, 2.15], "Al15": [0.89, 5.98, 2.3], "O20": [3.25, 10.57, 5.25], "O23": [4.2, 8.14, 1.9], "O29": [1.02, 8.92, 4.47], "O33": [3.36, 9.44, 9.99], "O48": [3.55, 5.77, 6.27], "O49": [5.92, 9.57, 3.59], "O54": [1.33, 1.55, 8.54], "O55": [4.38, 11.28, 2.8], "O58": [1.67, 7.6, 2.0], "O62": [10.33, 7.06, 3.24], "O65": [10.66, 9.2, 6.56], "O66": [0.63, 6.72, 6.18], "O67": [2.11, 5.32, 3.58], "O71": [1.12, 8.63, 9.88], "O74": [0.74, 0.79, 0.5], "O85": [2.17, 10.17, 2.45], "O87": [2.35, 9.42, 7.32], "O89": [9.64, 8.14, 8.41], "Zr98": [3.87, 9.36, 3.47], "Zr100": [9.87, 7.84, 5.15], "Zr103": [1.22, 2.21, 6.7], "Zr106": [1.66, 10.65, 9.53], "Zr109": [0.92, 7.81, 8.04], "Zr110": [1.7, 5.3, 5.51]}}, {"charge": "0", "unpaired_electrons": 1, "carriers": "some trapped elsewhere in the film", "lowest_of_the_charges_tried_at_fermi_levels": "above 4.52 eV and below 4.53 eV", "formation_energy_in_r2scan_ev": 0.81, "bonds_of_the_added_Zr": "O at 1.94, O at 2.03, O at 2.05, O at 2.09, O at 2.14 Å", "atoms_with_most_spin": [{"atom": "Zr96", "spin": 0.44, "from_the_added_atom_angstrom": 3.3, "bonds": "O at 1.98, O at 2.12, O at 2.15, O at 2.19, O at 2.19, O at 2.32 Å"}, {"atom": "Zr110", "spin": 0.23}], "unpaired_electrons_tried_in_either_method": [1], "starts": {"HSE06": 1, "r²SCAN": 12}, "largest_force_ev_per_angstrom": 0.024, "relaxed_positions_of_atoms_that_moved_over_0.15_angstrom": {"Al15": [0.89, 5.95, 2.37], "Al19": [0.97, 9.08, 2.52], "O23": [4.18, 8.17, 1.94], "O39": [0.34, 3.58, 5.14], "O58": [1.62, 7.58, 2.01], "O62": [10.3, 7.08, 3.32], "O66": [0.74, 6.89, 6.06], "O67": [2.06, 5.3, 3.64]}}, {"charge": "−1", "unpaired_electrons": 0, "carriers": "on or beside the defect", "lowest_of_the_charges_tried_at_fermi_levels": "above 4.53 eV", "formation_energy_in_r2scan_ev": 4.53, "correction_included_in_hse06_ev": -0.09, "bonds_of_the_added_Zr": "O at 1.98, O at 2.03, O at 2.08, O at 2.10, O at 2.21 Å", "other_minima": [{"uncorrected_energy_over_this_in_hse06_ev": 0.41, "unpaired_electrons": 2, "carriers": "some trapped elsewhere in the film"}], "unpaired_electrons_tried_in_either_method": [0, 2], "starts": {"HSE06": 4, "r²SCAN": 10}, "largest_force_ev_per_angstrom": 0.02, "relaxed_positions_of_atoms_that_moved_over_0.15_angstrom": {"Al4": [-0.5, 2.97, 3.52], "Al15": [0.86, 5.92, 2.38], "Al19": [1.0, 9.13, 2.52], "O23": [4.08, 8.15, 1.97], "O28": [8.43, 5.9, 5.64], "O32": [-0.07, 4.36, 2.49], "O39": [0.37, 3.53, 5.15], "O48": [3.48, 5.75, 6.38], "O58": [1.48, 7.58, 1.98], "O62": [10.27, 6.9, 3.43], "O65": [10.63, 9.28, 6.21], "O66": [1.12, 7.14, 6.0], "O67": [2.06, 5.29, 3.64], "O70": [8.31, 8.12, -0.03], "O75": [10.07, 9.49, 2.14], "O87": [2.36, 9.44, 7.27], "Zr98": [3.77, 9.38, 3.57], "Zr100": [9.8, 7.44, 5.38], "Zr110": [1.48, 5.24, 5.58]}}]}